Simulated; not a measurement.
{"formula": "Mo3Te2Se4", "space_group": "P-6m2", "property": "infrared spectrum", "method": {"name": "r²SCAN+rVV10, from the harmonic vibrations at Γ and the Born charges, with the response to a field in r²SCAN", "program": "dft", "known_error": "In our tests of r²SCAN on 200 measured infrared and Raman lines of 41 crystals, half of the frequencies were within 1.6% and nine in ten within 7%, soft ones worst, but no intensity was compared with a measurement."}, "notes": ["By symmetry, the optical modes are 4A1′ + 4E″, seen in Raman spectra alone; 4A2″, seen in infrared spectra alone; and 4E′, seen in both Raman and infrared spectra.", "Only a few kinds of bond are examined in naming a mode's motion, so it may also stretch others.", "The lines are at their harmonic, transverse frequencies. Stability away from Γ wasn't calculated. Intensities are areas, averaged over directions and for a mole of the formula as it's written. A relative one has the largest as 100, and is null where symmetry forbids the line. Brackets give the direction of the field that is absorbed. Only the main shares of the kinetic energy are given.", "The values leave out spin–orbit coupling.", "The remaining notes are on the crystal's structure and ground state.", "Without spin–orbit coupling, a narrow gap in r²SCAN+rVV10 of a compound of Sb, Te, Hg or Tl can be too wide as well as too narrow."], "caution": "Some of these results are doubtful; see the notes after them.", "structure": {"cell": {"a": 3.379, "c": 20.831}, "sites": [["Mo", "1a", 0, 0, 0], ["Mo", "2h", "1/3", "2/3", 0.3294], ["Te", "2h", "1/3", "2/3", 0.0892], ["Se", "2g", 0, 0, 0.251], ["Se", "2g", 0, 0, 0.4078]], "relaxed_in": "r²SCAN+rVV10", "starting_structure": "a calculated one from the Alexandria database"}, "values": {"infrared_active_lines": 8, "strongest_line_cm-1": 242, "its_intensity_km_per_mol": 295, "total_intensity_km_per_mol": 475, "highest_polar_longitudinal_frequency_cm-1": 347, "lines": [{"frequency_cm-1": 6, "symmetry": "E″", "relative_intensity": null, "raman_active": true, "kinetic_energy": "Se 62%, Mo 38%"}, {"frequency_cm-1": 21, "symmetry": "E′ (⊥ c)", "relative_intensity": 0, "raman_active": true, "kinetic_energy": "Te 43%, Mo 31%, Se 25%"}, {"frequency_cm-1": 33, "symmetry": "A1′", "relative_intensity": null, "raman_active": true, "kinetic_energy": "Se 62%, Mo 38%"}, {"frequency_cm-1": 34, "symmetry": "A2″ (∥ c)", "relative_intensity": 0, "raman_active": false, "kinetic_energy": "Te 43%, Mo 32%, Se 25%"}, {"frequency_cm-1": 120, "symmetry": "E″", "relative_intensity": null, "raman_active": true, "kinetic_energy": "Te 100%"}, {"frequency_cm-1": 164, "symmetry": "E″", "relative_intensity": null, "raman_active": true, "kinetic_energy": "Se 100%"}, {"frequency_cm-1": 165, "symmetry": "E′ (⊥ c)", "relative_intensity": 0, "raman_active": true, "kinetic_energy": "Se 100%"}, {"frequency_cm-1": 177, "symmetry": "A1′", "relative_intensity": null, "raman_active": true, "kinetic_energy": "Te 100%", "motion": "stretches Mo–Te"}, {"frequency_cm-1": 242, "symmetry": "E′ (⊥ c)", "relative_intensity": 100, "raman_active": true, "kinetic_energy": "Mo 73%, Te 27%", "motion": "stretches Mo–Te"}, {"frequency_cm-1": 243, "symmetry": "A2″ (∥ c)", "relative_intensity": 0, "raman_active": false, "kinetic_energy": "Se 100%", "motion": "stretches Mo–Se"}, {"frequency_cm-1": 244, "symmetry": "A1′", "relative_intensity": null, "raman_active": true, "kinetic_energy": "Se 100%", "motion": "stretches Mo–Se"}, {"frequency_cm-1": 279, "symmetry": "E″", "relative_intensity": null, "raman_active": true, "kinetic_energy": "Mo 62%, Se 38%", "motion": "stretches Mo–Se"}, {"frequency_cm-1": 279, "symmetry": "E′ (⊥ c)", "relative_intensity": 52, "raman_active": true, "kinetic_energy": "Mo 62%, Se 38%", "motion": "stretches Mo–Se"}, {"frequency_cm-1": 296, "symmetry": "A2″ (∥ c)", "relative_intensity": 3, "raman_active": false, "kinetic_energy": "Mo 73%, Te 27%", "motion": "stretches Mo–Te"}, {"frequency_cm-1": 346, "symmetry": "A2″ (∥ c)", "relative_intensity": 6, "raman_active": false, "kinetic_energy": "Mo 62%, Se 38%", "motion": "stretches Mo–Se"}, {"frequency_cm-1": 347, "symmetry": "A1′", "relative_intensity": null, "raman_active": true, "kinetic_energy": "Mo 62%, Se 38%", "motion": "stretches Mo–Se"}]}, "ground_state": {"method": "r²SCAN+rVV10", "program": "dft", "energy_above_hull_meV_per_atom": 37, "magnetic_order": "none"}, "notes_on_the_results": {"notes": ["The Born charges, as means over directions and each element's atoms, are −1.66 for Mo, 1.20 for Te and 0.64 for Se. A line's dipole needn't follow from the mean Born charges, since their principal values run from −3.25 to −0.76 for Mo and from 0.36 to 1.62 for Te.", "The lowest vibration at Γ, at 6 cm⁻¹, is too near zero to tell whether the crystal would distort.", "In this method a strain lowers the structure's energy, so it is mechanically unstable, and these values are for it undistorted."]}, "run_times": {"this_property": ["r²SCAN+rVV10 finite-difference Γ-point phonons with their ground state (9 atoms, 242 k-points): 2.0 min on 16 vCPUs (Intel Xeon).", "r²SCAN DFPT permittivity and Born charges with their ground state (9 atoms, 242 k-points, further k-points of its own for the field's response): 34 s on 16 vCPUs (AMD EPYC).", "Together these used 41 vCPU-minutes."]}}